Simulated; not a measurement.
{"property": "formation energy and charge levels of a defect in a 2D semiconductor or insulator", "host": "monolayer TiS₃ (ZrSe₃ type)", "formula": "TiS3", "defect": "an adatom of Ti", "symbol": "Ti_ad", "series": ["Adatoms on monolayer TiS₃, with what is put in changing", "Monolayers with Ti as an adatom, with the host changing"], "method": "Plane-wave PAW DFT in our DFT code, on a free-standing monolayer that repeats only in its plane, with no symmetry and no vibrations. r²SCAN+rVV10 made 117 rough relaxations in a cell of 64 sites at one k-point, from different sites, remade bonds, random moves and net spins, and from the lowest neutral shapes among 120 relaxations in the learned potential PET-MAD and in another. r²SCAN+rVV10 relaxed the lowest few at each charge in the main cell of 192 sites at Γ, and HSE06, which has no dispersion here, relaxed the lowest few of those, and each charge's shape at the next. r²SCAN+rVV10 also tried HSE06's lowest. rev-vdW-DF2 relaxed only r²SCAN+rVV10's lowest, or failing that HSE06's. Each of these three functionals has its own lattice, which is held. Forces were brought under 0.025 eV/Å. The charges from −2 to +2 were tried. The screened hybrid is a single point on HSE06's structure. It is r²SCAN with a share of exact exchange that follows the sheet's calculated screening, from 8% at short range to 100% at long range. Spin–orbit coupling is only in the values that name it, which are single points with any moment along the normal. Each listed charge's lowest state in the main cell was tested by our DFT code's search for lower electronic states. A charged cell is corrected to a lone defect by our own form of the dielectric-slab correction (after Komsa and others, Phys. Rev. X 4, 031044), with r²SCAN+rVV10's static polarisabilities and the far atoms' potentials. The large cell has 320 sites.", "lab_check_and_known_error": "This kind missed its lab check for levels, sites and ionisation energies, and passed it for the type of doping. The levels were measured by tunnelling in Mo and W dichalcogenides on substrates, while these sheets are free, and are themselves uncertain by 0.1 to 0.35 eV. With spin–orbit shifts added, HSE06's one-electron levels missed 21 measured depths by 0.30 eV on average (14% of the gap, against a mark of 10%), mostly by being shallower, and ordered 87% of clearly different pairs rightly. Its charge transition levels missed 12 by 0.29 eV (15%), the screened hybrid's by 0.27 (14%), and both ordered only 55% rightly. HSE06 had the measured type of doping in 24 of 26 cases, and the site, shape or spin in 10 of 14, some of them measured on thicker crystals, and two hosts' ionisation energies missed by 3% on average. Before doubtful measurements were set aside those were 25 of 29, 10 of 15 and, for three hosts, 6%. No formation energy was checked against a measurement. In r²SCAN+rVV10, and mostly in Mo and W dichalcogenides, a cell about twice as large moved formation energies and levels by 0.02 eV on average (under 1% of the mean energy or gap), though a shallow carrier's can move by 0.2. In that functional VASP repeated 49 formation energies to 0.02 eV on average (0.7% of their mean size), and 99 levels to under 0.01 eV (0.3% of the gap). In 59 cases from across this kind, a search with three times the starts found an HSE06 state that was over 0.1 eV lower (4% of a typical gap) at 10 of 195 charges, by up to 0.85 eV, though at none in a Mo or W dichalcogenide.", "definitions": "A defect counts as named while its guests stay near their sites and no other atom leaves its own by most of a bond. Other defects of the same atoms, such as swaps, weren't searched in full. Charge transition levels are thermodynamic, between the lowest shapes and spins found at each charge, and include the weakly screened energy of charging a sheet in vacuum. Of the band gaps, only the screened hybrid's and G₀W₀'s have that energy too, so a level just beyond another method's edge (a negative depth) can be inside a free sheet's gap. The screened hybrid's depths can be a few tenths of an eV too large, as its gap is mostly wider than G₀W₀'s and lacks spin–orbit coupling. A substrate or a dielectric would narrow the gap, and make donors and acceptors shallower. A carrier spreads over the cell if its mean weight on the outer half of the atoms is over 60% of that on all. A charge that is only such a carrier isn't counted, and a method that doesn't hold a charge has no value for its levels. A defect that is positive at mid-gap acts as a donor, and one that is negative as an acceptor, while a neutral one may still be a deep trap. There two charges are given where a level lies within 0.1 eV, and a neutral defect's spread carrier counts as given up. The screening length is 2π times the in-plane polarisability. One-electron levels are Kohn–Sham eigenvalues above that method's valence band, aligned by the far atoms with no charge correction. They're among the ten bands on either side of the last filled one, less those that spread over the cell. Without spin or spin–orbit coupling each holds two electrons. HSE06's solid reservoirs have r²SCAN+rVV10's cells, which are scaled to its own minimum unless they hold layers, chains or molecules. In a limit that is rich in one of the host's elements, the monolayer sets the other's, and no further compound is considered. A method in which the monolayer is unstable against its elements has no such limits. Heights count from the bent sheet, and nearest atoms are in Å from the defect's middle, with z along the normal. Moments are Hirshfeld's. A small v is a vacancy.", "notes": ["In HSE06 and r²SCAN+rVV10 neutral Ti_ad is metastable, since the same atoms are lower as another defect, which is described at the end. No barrier between them was calculated, and no other neutral value is of that form.", "Ti_ad(0) is counted, in r²SCAN+rVV10 and the runs that start from it, with a net spin of 0 μB.", "Ti_ad(0) has another spin within 0.05 eV in HSE06, so its spin is undecided.", "In r²SCAN+rVV10 the level to the charge -1 lies well inside the conduction band, and isn't listed.", "In r²SCAN+rVV10 the level to the charge -2 lies well inside the conduction band, and isn't listed."], "host_values": {"lattice_constants_Å": {"HSE06": [3.395, 5.007], "r²SCAN+rVV10": [3.401, 5.007], "rev-vdW-DF2": [3.396, 4.993]}, "bonds_in_HSE06_Å": {"S–S": [2.03], "Ti–S": [2.44, 2.47, 2.66]}, "band_gap_eV": {"HSE06": 1.09, "screened hybrid": 1.51, "r²SCAN+rVV10": 0.52, "rev-vdW-DF2": 0.3, "r²SCAN+rVV10 with spin–orbit coupling": 0.52, "G₀W₀ from r²SCAN, on HSE06's structure": 1.37}, "valence_band_from_the_vacuum_eV": {"HSE06": -5.76, "screened hybrid": -6.03, "r²SCAN+rVV10": -5.59, "rev-vdW-DF2": -5.58, "r²SCAN+rVV10 with spin–orbit coupling": -5.59}, "static_screening_length_in_r²SCAN+rVV10_Å": 69.6, "formation_energy_eV_per_formula_unit": {"HSE06": -4.48, "r²SCAN+rVV10": -4.47, "rev-vdW-DF2": -4.16}}, "formation_energy_when_neutral_eV": {"caution": "Some of these results are doubtful; see the notes after them.", "from hcp Ti": {"HSE06": -0.51, "r²SCAN+rVV10": -0.75, "rev-vdW-DF2": -0.9, "r²SCAN+rVV10 in the large cell": -0.63}, "Ti-rich": {"HSE06": -0.51, "r²SCAN+rVV10": -0.75, "rev-vdW-DF2": -0.9}, "S-rich": {"HSE06": 3.97, "r²SCAN+rVV10": 3.72, "rev-vdW-DF2": 3.26}, "notes_on_the_results": {"caution": ["The defect overlaps its images, so this value depends on the cell's size. In r²SCAN+rVV10 it moves by +0.46 eV from Γ to the zone's boundary. In rev-vdW-DF2 a carrier spreads over the cell, unlike in HSE06. At the charge 0, r²SCAN+rVV10 has another shape or spin than HSE06, and rev-vdW-DF2 starts from that. At the charge 0 the same atoms were 0.7 eV lower as another defect, in HSE06, which isn't counted."]}}, "energy_released_as_the_free_neutral_atom_joins_the_sheet_eV": {"HSE06": 4.6, "r²SCAN+rVV10": 5.63, "rev-vdW-DF2": 6.3, "r²SCAN+rVV10 in the large cell": 5.5}, "charge_with_the_Fermi_level_at_mid_gap": {"HSE06": "+1 or 0", "screened hybrid": "+1 or 0", "r²SCAN+rVV10": "+1 or 0", "rev-vdW-DF2": "+1"}, "charges_stable_within_the_gap": {"HSE06": [1, 0], "screened hybrid": [2, 1, 0]}, "charge_transition_levels": [{"transition": "(+2/+1)", "caution": "Some of these results are doubtful; see the notes after them.", "from_the_vacuum_eV": {"HSE06": -5.84, "screened hybrid": -5.83, "r²SCAN+rVV10": -5.96, "rev-vdW-DF2": -6.15, "r²SCAN+rVV10 with spin–orbit coupling": -5.96, "r²SCAN+rVV10 in the large cell": -5.92}, "above_the_valence_band_eV": {"HSE06": -0.07, "screened hybrid": 0.19, "r²SCAN+rVV10": -0.37, "rev-vdW-DF2": -0.57, "r²SCAN+rVV10 with spin–orbit coupling": -0.37, "r²SCAN+rVV10 in the large cell": -0.33}, "below_the_conduction_band_eV": {"HSE06": 1.16, "screened hybrid": 1.31, "r²SCAN+rVV10": 0.89, "rev-vdW-DF2": 0.87, "r²SCAN+rVV10 with spin–orbit coupling": 0.89, "r²SCAN+rVV10 in the large cell": 0.85}, "notes_on_the_results": {"caution": ["The defect overlaps its images, so this value depends on the cell's size. In r²SCAN+rVV10 it moves by +0.16 eV from Γ to the zone's boundary."]}}, {"transition": "(+1/0)", "caution": "Some of these results are doubtful; see the notes after them.", "from_the_vacuum_eV": {"HSE06": -5.23, "screened hybrid": -5.27, "r²SCAN+rVV10": -5.38, "rev-vdW-DF2": -5.59, "r²SCAN+rVV10 with spin–orbit coupling": -5.38, "r²SCAN+rVV10 in the large cell": -5.35}, "above_the_valence_band_eV": {"HSE06": 0.53, "screened hybrid": 0.76, "r²SCAN+rVV10": 0.21, "rev-vdW-DF2": -0.01, "r²SCAN+rVV10 with spin–orbit coupling": 0.21, "r²SCAN+rVV10 in the large cell": 0.23}, "below_the_conduction_band_eV": {"HSE06": 0.56, "screened hybrid": 0.74, "r²SCAN+rVV10": 0.31, "rev-vdW-DF2": 0.31, "r²SCAN+rVV10 with spin–orbit coupling": 0.31, "r²SCAN+rVV10 in the large cell": 0.29}, "notes_on_the_results": {"caution": ["The defect overlaps its images, so this value depends on the cell's size. In r²SCAN+rVV10 it moves by +0.19 eV from Γ to the zone's boundary. In rev-vdW-DF2 a carrier spreads over the cell, unlike in HSE06. At the charge 0, r²SCAN+rVV10 has another shape or spin than HSE06, and rev-vdW-DF2 starts from that. At the charge 0 the same atoms were 0.7 eV lower as another defect, in HSE06, which isn't counted."]}}], "agreement_of_the_methods": "HSE06, r²SCAN+rVV10 and rev-vdW-DF2 agree on the sign of the formation energy from the elements, and span 0.39 eV, or 43% of the largest. HSE06, screened hybrid, r²SCAN+rVV10 and rev-vdW-DF2 agree on its charge at mid-gap, though a level lies close to there. From the vacuum, the 4 functionals' (+2/+1) levels span 0.32 eV, or 29% of HSE06's gap. From the vacuum, the 4 functionals' (+1/0) levels span 0.36 eV, or 33% of HSE06's gap.", "states": [{"charge": 2, "method": "HSE06", "net_spin_μB": 0, "structure": "One Ti lies 2.71 Å from the sheet's middle plane, in line with a site of S along the normal, with 5 S at 2.30 and 2.35 (×4) Å and 2 Ti at 2.97 Å.", "Bader_charges_e": ["Ti +1.53"], "one_electron_levels_in_the_gap_eV": {"HSE06": ["0.92: empty, 69% on Ti, 30% on S", "1.09: empty, 71% on Ti, 29% on S"], "r²SCAN+rVV10 with spin–orbit coupling": ["0.35 (×2): empty", "0.49 (×2): empty"]}, "charge_correction_eV": 2.86, "nearest_atoms": ["Ti 0.00 0.00 2.74", "S 0.00 0.00 0.44", "S 1.79 -1.50 2.93", "S 1.80 1.50 2.93", "S -1.80 1.50 2.93", "S -1.80 -1.50 2.93", "Ti 0.00 -2.59 1.29", "Ti 0.00 2.59 1.29"], "next_states_found": [{"higher_by_eV": {"HSE06": 0.24}, "net_spin_μB": 2, "structure": "One Ti lies 0.04 Å beyond the sheet's outer plane of atoms, in line with a site of S along the normal, with 5 S at 2.41 and 2.43 (×4) Å and 2 Ti at 3.01 Å."}]}, {"charge": 1, "method": "HSE06", "net_spin_μB": 1, "structure": "One Ti lies 2.71 Å from the sheet's middle plane, in line with a site of S along the normal, with 5 S at 2.29 and 2.34 (×4) Å and 2 Ti at 2.95 and 3.02 Å.", "largest_moments_μB": ["Ti 0.76", "Ti 0.06", "Ti 0.06"], "Bader_charges_e": ["Ti +1.53"], "one_electron_levels_in_the_gap_eV": {"HSE06": ["0.08: up, filled, 71% on Ti, 29% on S"], "r²SCAN+rVV10 with spin–orbit coupling": ["0.36: filled", "0.50: empty"]}, "charge_correction_eV": 0.73, "nearest_atoms": ["Ti 0.00 0.00 2.73", "S 0.00 0.06 0.44", "S 1.79 -1.49 2.97", "S -1.79 -1.49 2.97", "S 1.80 1.50 2.93", "S -1.80 1.50 2.93", "Ti 0.00 2.57 1.28", "Ti 0.00 -2.68 1.32"], "next_states_found": [{"higher_by_eV": {"HSE06": 0.23}, "net_spin_μB": 3, "structure": "One Ti lies 2.81 Å from the sheet's middle plane, in line with a site of S along the normal, with 5 S at 2.39, 2.42 (×2) and 2.44 (×2) Å and 2 Ti at 3.01 Å."}]}, {"charge": 0, "method": "HSE06", "net_spin_μB": 2, "structure": "One Ti lies 2.71 Å from the sheet's middle plane, in line with a site of S along the normal, with 5 S at 2.30 and 2.35 (×4) Å and 2 Ti at 3.00 Å.", "largest_moments_μB": ["Ti 0.74", "Ti 0.74", "Ti 0.07", "Ti 0.07", "Ti 0.07", "Ti 0.07"], "Bader_charges_e": ["Ti +1.53"], "one_electron_levels_in_the_gap_eV": {"HSE06": ["0.21 (×2): up, filled, 70% on Ti, 30% on S", "0.02: down, filled, 51% on S, 49% on Ti"], "r²SCAN+rVV10 with spin–orbit coupling": ["0.42 (×2): filled"]}, "nearest_atoms": ["Ti 0.00 0.00 2.74", "S 0.00 0.00 0.45", "S 1.80 -1.49 2.98", "S 1.80 1.49 2.98", "S -1.80 -1.49 2.98", "S -1.80 1.49 2.98", "Ti 0.00 2.63 1.32", "Ti 0.00 -2.63 1.32"], "next_states_found": [{"higher_by_eV": {"HSE06": 0.0}, "net_spin_μB": 0, "structure": "One Ti lies 2.70 Å from the sheet's middle plane, in line with a site of S along the normal, with 5 S at 2.29 and 2.35 (×4) Å and 2 Ti at 3.00 Å. Its moments are opposed (a broken-symmetry state), so this isn't a true gap between multiplets."}]}], "lowest_neutral_shapes_of_the_search": [{"method": "r²SCAN+rVV10, roughly, in the small cell", "above_the_lowest_eV": 0.0, "net_spin_μB": 2, "structure": "One Ti lies 2.75 Å from the sheet's middle plane, in line with a site of S along the normal, with 5 S at 2.31 and 2.34 (×4) Å and 2 Ti at 2.99 Å."}, {"method": "r²SCAN+rVV10, roughly, in the small cell", "above_the_lowest_eV": 0.27, "net_spin_μB": 2, "structure": "One Ti lies 2.73 Å from the sheet's middle plane, in line with a site of S along the normal, with 5 S at 2.26, 2.32, 2.40 (×2) and 2.41 Å and 2 Ti at 3.00 and 3.05 Å. Of the host's atoms, these have drawn together: S–S from 2.97 to 2.19 Å. Of the host's atoms, these have drawn apart: S–S from 2.04 to 2.57 Å and S–Ti from 2.66 to 3.15 Å."}, {"method": "r²SCAN+rVV10, roughly, in the small cell", "above_the_lowest_eV": 0.34, "net_spin_μB": 4, "structure": "One Ti lies 2.79 Å from the sheet's middle plane, in line with a site of S along the normal, with 5 S at 2.37, 2.39, 2.41, 2.43 and 2.45 Å and 2 Ti at 3.00 Å. Of the host's atoms, these have drawn apart: S–Ti from 2.49 to 2.98 Å and S–Ti from 2.49 to 3.10 Å."}, {"method": "r²SCAN+rVV10, roughly, in the small cell", "above_the_lowest_eV": 0.54, "net_spin_μB": 0, "structure": "One Ti lies 1.03 Å beyond the sheet's outer plane of atoms, in a hollow, with 4 S at 2.25 (×2) and 2.46 (×2) Å and 2 Ti at 2.54 and 3.77 Å. Of the host's atoms, these have drawn apart: S–S from 2.04 to 2.87 Å."}], "the_same_neutral_atoms_as_another_defect": {"lower_by_eV": {"HSE06": 0.67, "r²SCAN+rVV10": 0.7}, "method": "HSE06", "net_spin_μB": 2, "structure": "One S lies 2.77 Å beyond the sheet's outer plane of atoms, in line with a site of S along the normal, with 1 Ti at 2.08 Å. One Ti lies 0.70 Å beyond the sheet's outer plane of atoms, in line with a site of S along the normal, with 6 S at 2.08, 2.45 (×2), 2.48, 2.53 and 3.08 Å and 2 Ti at 3.31 and 3.42 Å. A site of S is empty, and around it S–Ti is 2.38 and 2.45 Å, against 2.47 Å in the perfect sheet."}, "run_times": ["r²SCAN+rVV10 single point in our DFT code (64 atoms): 19 s on 4 vCPUs (AMD EPYC).", "r²SCAN+rVV10 rough relaxations of the search, up to eight in turn, in our DFT code, 22 runs (65 atoms): 107 to 16,886 s each on 4 vCPUs (AMD EPYC, AMD EPYC 9755, Intel Xeon).", "relaxations with a learned potential, and not DFT (65 atoms): 11 s on one shared H100.", "relaxations with the learned potential PET-MAD, and not DFT (65 atoms): 179 s on 16 vCPUs (Intel Xeon).", "r²SCAN+rVV10 single point in our DFT code, 5 runs (192 to 193 atoms): 58 to 272 s each on 16 vCPUs (AMD EPYC, AMD EPYC 9755).", "r²SCAN+rVV10 relaxation in our DFT code, 17 runs (193 atoms): 157 to 645 s each on 16 vCPUs (AMD EPYC, AMD EPYC 9755, Intel Xeon).", "HSE06 single point in our DFT code (192 atoms): 14 s on one H200.", "HSE06 relaxation in our DFT code, 8 runs (193 atoms): 19 to 43 s each on one H100.", "r²SCAN+rVV10 search for a lower electronic state in our DFT code, 4 runs (193 atoms): 308 to 2,392 s each on 16 vCPUs (AMD EPYC, AMD EPYC 9755, Intel Xeon 6975P-C).", "HSE06 search for a lower electronic state in our DFT code, 4 runs (193 atoms): 52 to 128 s each on one H100.", "screened hybrid single point in our DFT code (192 atoms): 42 s on one H200.", "screened hybrid single point with a search for a lower electronic state in our DFT code, 3 runs (193 atoms): 67 to 169 s each on one H100.", "rev-vdW-DF2 single point in our DFT code (192 atoms): 39 s on 16 vCPUs (AMD EPYC).", "rev-vdW-DF2 relaxation with a search for a lower electronic state in our DFT code, 3 runs (193 atoms): 152 to 585 s each on 16 vCPUs (AMD EPYC 9755).", "r²SCAN+rVV10 spin–orbit single point in our DFT code (192 atoms): 20 s on one H200.", "r²SCAN+rVV10 spin–orbit single point with a search for a lower electronic state in our DFT code, 3 runs (193 atoms): 28 to 83 s each on one H100.", "r²SCAN+rVV10 single point in our DFT code (320 atoms): 13 s on one H200.", "r²SCAN+rVV10 relaxation in our DFT code, 3 runs (321 atoms): 16 to 26 s each on one H100."]}